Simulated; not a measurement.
{"material": "amorphous SiO₂/largely crystalline HfO₂ with an oxide layer of Ge, at 10.9×10¹⁴ cations/cm²", "family": "thinner and thicker dipole layers between amorphous silica and largely crystalline hafnia", "design": {"dopant": "Ge", "codopant": null, "share": 50, "cations": 12}, "added_cations_1e14_per_cm2": {"Ge": 10.88}, "method": "Learned potentials made this structure. NEP89 quenched the two films, and PET-MAD relaxed them, and then, with every mass set to 25 u, melted the middle of the stack at 5000 K, held it at 3200 K for 4.5 ps, cooled it to 1400 K in 9 ps and then to 100 K, and relaxed it. r²SCAN at 500 eV (PAW, Γ point, dipole correction) then relaxed it for up to 12 steps, towards 0.12 eV/Å. Atoms tagged 0 stayed where the potentials put them, and those tagged 2 moved as one body. The undoped stacks' and crystalline oxides' values were calculated beforehand in the DFT code, with the same PAW files. A threshold shift is the vacuum step of a blank, which is the same stack with a layer of HfO₂, less this stack's. The blank's layer has as many cations as this one. What HSE06 adds to the blank is taken from a blank with eight. No cell was tested for whether bonds still join the silica to the hafnia.", "check_against_measurements": "At this dose the method failed its check. With La, Al and Y, mean shifts from the blank were 0.37 V off, where predicting no shift gives 0.29, though the three came out in the measured order. From the stack with no layer, which wasn't the check's zero, they were 0.20 V off. The measured values were interpolated or scaled from other doses, and the other elements and quantities are unchecked at this one. No measured shift was compared for Ge.", "limits": "There is no silicon channel, gate metal or fixed charge, and the layer was put at the interface by hand. The potentials have no explicit long-range electrostatics. PET-MAD's energies favour large dipoles more than r²SCAN's do, so it probably exaggerates differences between layers. The slab's free faces can set its gap. The melt's height is fixed by an assumed volume for each oxide, which the added thickness mostly repeats.", "note": "This is one small glass. Its step scatters from glass to glass by 0.6 to 1.2 V, depending on the layer, so only the mean of many is a prediction. A state's shares are as the DFT code divides it among the atoms, and another division would give other shares.", "zero_of_the_shifts": "The blank only adds HfO₂ to HfO₂, which should shift nothing, yet its vacuum step lies 0.41 ± 0.05 V from that of the stack with no layer, for an unknown cause. So the zero of these shifts is unsure by about that much, and those from the blank were mostly more negative than the measured ones. This layer's mean shift is negative from the blank and positive from the stack with no layer, so the calculation doesn't show which way it moves a threshold.", "threshold_shift_of_all_cells_V": {"mean": -0.323, "standard_error": 0.074, "cells": 127, "mean_from_the_stack_with_no_layer": 0.088}, "r2SCAN": {"vacuum_step_hafnia_less_silica_eV": -1.539, "slab_gap_eV": 3.451, "highest_filled_state_shares": {"O": 0.96, "Si": 0.0, "Hf": 0.02, "Ge": 0.02}, "lowest_empty_state_shares": {"O": 0.58, "Si": 0.01, "Hf": 0.06, "Ge": 0.35}, "threshold_shift_V": 0.455, "largest_force_left_eV_per_angstrom": 0.08, "dopants": {"Ge": {"effective_coordination_number": 4.12, "oxygen_bond_angstrom": 1.775, "share_of_its_oxygens_on_Si": 0.17, "share_of_its_oxygens_on_Hf": 0.53}}, "Si_O_Si_bridges": 45, "oxygens_on_one_Si": 6, "O_O_bonds": 0}, "structure_from_the_learned_potentials": {"cell_angstrom": [10.5, 10.5, 31.0], "elements": "O O O Si O O Si O O Si Si Si O O Si Si O Si O Si O Si Si Si O O Si O Si O O O Si Si O O Si O O Si O O Si O O O O O O O O O O Si O Si Si O O Si O O O O O O O O Si O O O O O O O Hf Hf Hf Hf Hf Hf O Hf O Hf O O O O Hf O Hf O O O Hf O O Hf O O O O O O Hf Hf O O O O Hf Hf O O O O O O O O O O Hf O O O O O Hf Hf Hf Hf O Hf O Hf O O O O O Hf Ge O O O O O O O Ge O Ge O O O O Ge Ge Ge Ge O O Ge Ge O O Ge O O O O Ge O O Ge O O", "tags": "100100001000001110111101111100100010100001000010111100110001100001110101211222212111111212221122221122111111212121212111212221212211222212121221111111111111111111111111111111111111", "positions_angstrom": [[1.035, 10.308, 12.719], [1.394, 6.51, 7.736], [8.62, 4.161, 5.479], [0.399, 6.691, 11.345], [8.257, 10.079, 9.019], [5.277, 7.773, 5.951], [3.845, 8.242, 6.519], [9.301, 0.424, 6.917], [5.019, 8.346, 10.479], [4.896, 7.31, 9.229], [1.675, 0.043, 9.104], [8.517, 4.153, 8.607], [9.757, 8.275, 7.65], [2.667, 0.768, 8.068], [8.44, 10.361, 10.631], [6.446, 1.625, 11.56], [6.044, 10.048, 17.847], [6.628, 7.547, 6.805], [4.165, 5.973, 9.882], [2.484, 0.114, 12.098], [3.848, 2.282, 10.049], [6.524, 6.543, 13.51], [4.367, 3.67, 6.522], [4.561, 8.259, 12.05], [9.244, 9.228, 11.495], [9.468, 6.249, 11.911], [8.42, 5.081, 11.612], [0.761, 7.857, 12.412], [2.022, 5.938, 6.354], [6.277, 7.185, 8.371], [9.683, 9.493, 14.152], [3.202, 4.806, 6.387], [3.911, 0.792, 7.057], [8.727, 9.536, 7.568], [6.404, 2.4, 10.082], [3.847, 7.892, 8.123], [10.372, 9.18, 12.688], [3.892, 2.138, 6.099], [4.679, 3.568, 8.111], [0.535, 7.675, 8.457], [0.061, 2.708, 6.648], [9.335, 3.861, 12.164], [7.195, 4.681, 6.149], [7.486, 8.92, 6.737], [1.434, 8.998, 8.701], [0.747, 5.16, 5.637], [7.96, 8.32, 16.624], [3.81, 9.864, 6.276], [0.015, 7.165, 9.863], [6.924, 0.105, 11.204], [5.899, 7.947, 12.931], [2.6, 1.722, 12.362], [7.202, 4.192, 7.687], [10.064, 4.243, 6.298], [6.996, 5.506, 12.307], [3.294, 5.675, 11.257], [5.148, 2.332, 9.039], [7.341, 6.294, 6.088], [0.371, 0.977, 8.903], [3.746, 2.602, 11.628], [2.351, 10.438, 10.521], [2.702, 7.331, 5.764], [9.688, 4.899, 7.75], [8.979, 2.593, 8.723], [5.714, 4.137, 5.671], [1.662, 5.687, 11.159], [3.66, 4.204, 11.85], [8.196, 4.845, 10.02], [9.943, 1.676, 7.772], [3.653, 6.915, 12.239], [5.21, 1.019, 8.053], [3.703, 9.584, 12.512], [9.986, 0.839, 25.521], [4.837, 2.108, 17.076], [3.968, 10.035, 15.763], [1.237, 3.232, 23.505], [2.989, 4.649, 23.986], [1.237, 1.986, 25.093], [8.242, 7.231, 25.096], [1.059, 5.271, 16.947], [6.489, 4.65, 23.986], [8.295, 3.088, 21.355], [5.057, 7.522, 16.812], [8.151, 8.428, 21.406], [10.269, 9.209, 18.693], [3.022, 0.245, 20.154], [8.812, 6.704, 20.703], [8.248, 8.48, 23.514], [8.082, 9.944, 20.028], [1.238, 5.76, 23.706], [9.99, 9.895, 23.999], [1.24, 8.481, 23.513], [1.176, 2.842, 21.352], [3.033, 7.07, 21.777], [9.993, 8.527, 25.476], [2.988, 8.529, 25.469], [8.238, 1.984, 25.091], [2.986, 3.282, 25.461], [6.59, 7.108, 21.809], [6.859, 5.797, 20.206], [9.987, 3.28, 25.466], [4.737, 0.511, 23.702], [4.774, 6.252, 20.207], [2.712, 5.967, 15.733], [6.408, 9.632, 21.879], [2.884, 9.69, 21.911], [4.803, 7.958, 21.452], [2.803, 5.634, 20.237], [4.74, 5.764, 23.698], [7.494, 5.801, 17.021], [6.486, 3.28, 25.457], [3.731, 3.83, 19.421], [2.986, 9.897, 23.995], [6.236, 0.172, 20.121], [2.993, 6.086, 25.514], [6.501, 4.375, 21.748], [8.24, 0.507, 23.707], [10.001, 4.374, 21.885], [9.326, 0.899, 16.401], [4.662, 9.386, 20.037], [2.988, 0.841, 25.517], [10.064, 9.384, 21.69], [1.236, 0.509, 23.708], [4.735, 3.237, 23.503], [6.488, 9.898, 23.995], [4.662, 1.426, 19.701], [6.49, 6.087, 25.514], [7.507, 2.934, 16.663], [8.244, 3.232, 23.505], [8.241, 5.76, 23.702], [9.92, 0.296, 19.805], [4.682, 2.996, 21.162], [4.736, 1.987, 25.087], [4.741, 7.233, 25.093], [9.989, 6.085, 25.518], [9.99, 4.647, 23.991], [8.922, 1.791, 18.887], [1.24, 7.232, 25.097], [1.533, 8.41, 16.802], [6.491, 8.529, 25.466], [2.001, 8.808, 19.681], [4.739, 8.486, 23.51], [6.486, 0.84, 25.515], [1.392, 8.269, 21.526], [4.632, 0.386, 17.163], [2.221, 6.389, 18.398], [8.591, 4.443, 19.824], [6.804, 7.673, 19.198], [7.868, 6.812, 14.346], [5.041, 1.877, 12.275], [3.01, 4.313, 21.822], [10.034, 1.863, 13.894], [9.116, 2.195, 12.478], [1.382, 0.455, 15.459], [10.085, 5.449, 20.153], [3.01, 0.174, 17.96], [10.312, 6.387, 18.444], [3.048, 1.838, 21.554], [9.307, 1.198, 11.049], [2.312, 9.892, 16.439], [6.497, 8.215, 17.583], [0.967, 7.897, 18.44], [9.116, 2.435, 17.254], [6.262, 4.185, 19.021], [2.292, 3.606, 17.033], [3.831, 3.443, 17.694], [10.2, 0.489, 14.959], [0.888, 6.506, 20.82], [9.834, 1.787, 21.454], [6.715, 4.289, 17.364], [1.016, 4.224, 19.872], [6.612, 1.875, 21.195], [10.18, 3.765, 17.066], [7.4, 2.175, 12.738], [4.392, 6.155, 15.883], [4.969, 4.632, 16.817], [5.374, 5.868, 14.456], [8.56, 6.779, 15.946], [1.246, 1.208, 19.915], [10.197, 6.311, 15.801]]}, "structure_after_r2SCAN": {"cell_angstrom": [10.5, 10.5, 31.0], "elements": "O O O Si O O Si O O Si Si Si O O Si Si O Si O Si O Si Si Si O O Si O Si O O O Si Si O O Si O O Si O O Si O O O O O O O O O O Si O Si Si O O Si O O O O O O O O Si O O O O O O O Hf Hf Hf Hf Hf Hf O Hf O Hf O O O O Hf O Hf O O O Hf O O Hf O O O O O O Hf Hf O O O O Hf Hf O O O O O O O O O O Hf O O O O O Hf Hf Hf Hf O Hf O Hf O O O O O Hf Ge O O O O O O O Ge O Ge O O O O Ge Ge Ge Ge O O Ge Ge O O Ge O O O O Ge O O Ge O O", "tags": "100100001000001110111101111100100010100001000010111100110001100001110101211222212111111212221122221122111111212121212111212221212211222212121221111111111111111111111111111111111111", "positions_angstrom": [[1.074, 10.282, 12.694], [1.394, 6.51, 7.736], [8.62, 4.161, 5.479], [0.451, 6.643, 11.314], [8.257, 10.079, 9.019], [5.277, 7.773, 5.951], [3.845, 8.242, 6.519], [9.301, 0.424, 6.917], [5.034, 8.339, 10.478], [4.896, 7.31, 9.229], [1.675, 0.043, 9.104], [8.517, 4.153, 8.607], [9.757, 8.275, 7.65], [2.667, 0.768, 8.068], [8.48, 10.354, 10.622], [6.511, 1.661, 11.54], [6.143, 9.805, 17.763], [6.628, 7.547, 6.805], [4.201, 5.959, 9.88], [2.536, 0.086, 12.09], [3.874, 2.265, 10.072], [6.599, 6.472, 13.474], [4.367, 3.67, 6.522], [4.604, 8.222, 12.052], [9.296, 9.194, 11.438], [9.536, 6.218, 11.926], [8.513, 5.032, 11.611], [0.848, 7.836, 12.332], [2.022, 5.938, 6.354], [6.277, 7.185, 8.371], [9.739, 9.392, 14.084], [3.202, 4.806, 6.387], [3.911, 0.792, 7.057], [8.727, 9.536, 7.568], [6.426, 2.407, 10.055], [3.847, 7.892, 8.123], [10.43, 9.131, 12.619], [3.892, 2.138, 6.099], [4.679, 3.568, 8.111], [0.535, 7.675, 8.457], [0.061, 2.708, 6.648], [9.493, 3.83, 12.107], [7.195, 4.681, 6.149], [7.486, 8.92, 6.737], [1.434, 8.998, 8.701], [0.747, 5.16, 5.637], [8.082, 8.124, 16.618], [3.81, 9.864, 6.276], [0.026, 7.121, 9.848], [6.986, 0.13, 11.229], [5.954, 7.874, 12.904], [2.674, 1.684, 12.385], [7.202, 4.192, 7.687], [10.064, 4.243, 6.298], [7.081, 5.425, 12.294], [3.335, 5.647, 11.25], [5.148, 2.332, 9.039], [7.341, 6.294, 6.088], [0.371, 0.977, 8.903], [3.804, 2.584, 11.653], [2.375, 10.433, 10.513], [2.702, 7.331, 5.764], [9.688, 4.899, 7.75], [8.979, 2.593, 8.723], [5.714, 4.137, 5.671], [1.711, 5.645, 11.115], [3.704, 4.186, 11.86], [8.241, 4.833, 10.026], [9.943, 1.676, 7.772], [3.684, 6.887, 12.235], [5.21, 1.019, 8.053], [3.75, 9.553, 12.505], [10.08, 0.525, 25.42], [4.948, 1.862, 16.99], [4.065, 9.806, 15.655], [1.331, 2.918, 23.404], [3.084, 4.336, 23.886], [1.331, 1.673, 24.992], [8.337, 6.918, 24.995], [1.164, 5.033, 16.844], [6.583, 4.337, 23.885], [8.393, 2.8, 21.25], [5.134, 7.297, 16.785], [8.241, 8.146, 21.302], [10.41, 8.973, 18.575], [3.119, -0.035, 20.057], [8.908, 6.424, 20.613], [8.342, 8.167, 23.413], [8.193, 9.686, 19.946], [1.333, 5.446, 23.605], [10.084, 9.582, 23.898], [1.335, 8.168, 23.412], [1.276, 2.556, 21.247], [3.124, 6.785, 21.682], [10.087, 8.214, 25.375], [3.082, 8.216, 25.368], [8.332, 1.671, 24.99], [3.081, 2.968, 25.361], [6.681, 6.824, 21.728], [6.95, 5.52, 20.125], [10.082, 2.967, 25.366], [4.832, 0.198, 23.602], [4.87, 5.978, 20.118], [2.804, 5.741, 15.637], [6.496, 9.344, 21.771], [2.98, 9.392, 21.808], [4.895, 7.678, 21.349], [2.9, 5.364, 20.148], [4.834, 5.45, 23.597], [7.57, 5.608, 16.892], [6.58, 2.967, 25.356], [3.843, 3.556, 19.329], [3.081, 9.584, 23.894], [6.342, -0.106, 20.017], [3.087, 5.773, 25.414], [6.595, 4.084, 21.642], [8.335, 0.194, 23.606], [10.101, 4.08, 21.785], [9.444, 0.698, 16.342], [4.758, 9.115, 19.935], [3.082, 0.528, 25.417], [10.156, 9.08, 21.596], [1.33, 0.196, 23.607], [4.83, 2.924, 23.402], [6.582, 9.585, 23.894], [4.757, 1.149, 19.621], [6.584, 5.774, 25.413], [7.61, 2.726, 16.538], [8.338, 2.918, 23.404], [8.335, 5.447, 23.602], [10.005, 0.045, 19.681], [4.773, 2.698, 21.07], [4.831, 1.673, 24.986], [4.836, 6.92, 24.992], [10.083, 5.772, 25.418], [10.084, 4.333, 23.89], [9.002, 1.558, 18.8], [1.334, 6.919, 24.996], [1.662, 8.163, 16.693], [6.585, 8.216, 25.366], [2.128, 8.511, 19.58], [4.834, 8.172, 23.41], [6.58, 0.527, 25.414], [1.479, 7.992, 21.426], [4.74, 0.144, 17.056], [2.332, 6.116, 18.297], [8.692, 4.168, 19.722], [6.897, 7.432, 19.149], [7.945, 6.765, 14.295], [5.121, 1.897, 12.288], [3.095, 4.016, 21.713], [10.086, 1.796, 13.894], [9.212, 2.178, 12.456], [1.491, 0.266, 15.392], [10.184, 5.177, 20.04], [3.122, -0.07, 17.864], [10.422, 6.135, 18.352], [3.142, 1.543, 21.464], [9.382, 1.162, 11.044], [2.41, 9.663, 16.344], [6.595, 7.97, 17.527], [1.092, 7.644, 18.331], [9.198, 2.231, 17.178], [6.361, 3.969, 18.876], [2.4, 3.372, 16.952], [3.946, 3.2, 17.595], [10.312, 0.365, 14.883], [0.983, 6.223, 20.732], [9.928, 1.499, 21.352], [6.81, 4.085, 17.224], [1.11, 3.942, 19.765], [6.716, 1.596, 21.089], [10.271, 3.545, 16.973], [7.491, 2.259, 12.669], [4.478, 5.951, 15.819], [5.064, 4.395, 16.685], [5.465, 5.75, 14.392], [8.668, 6.611, 15.873], [1.343, 0.924, 19.826], [10.294, 6.111, 15.71]]}, "run_times": ["melt and quench of 2 cells with the learned potential PET-MAD, 64 runs (180 atoms): 3,212 to 9,440 s each on 4 vCPUs (AMD EPYC, Intel Xeon).", "r²SCAN relaxation, 128 runs (180 atoms): 86 to 940 s each on 16 vCPUs (AMD EPYC, Intel Xeon).", "HSE06 single point, 4 runs (180 atoms): 495 to 1,134 s each on 16 vCPUs (AMD EPYC)."]}